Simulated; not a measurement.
{"formula": "K2Si4O9", "space_group": "P6_3/m", "property": "relaxed structure and ground state", "method": {"name": "AM05", "program": "VASP 6.6.1", "in_general": "The crystal is relaxed with density functional theory in VASP, a plane-wave PAW code, using AM05, a GGA functional, with spin. DFT starts from a learned potential's guess (PET-MAD or PET-OMat) where that lies near the starting structure, and from the starting structure too where the guess goes far. A few collinear magnetic orders are tried wherever a moment survives, and the relaxation keeps the starting symmetry unless such an order lowers it. All this is at 0 K, for perfectly ordered crystals, without zero-point energy, spin–orbit coupling, a Hubbard U or long-range dispersion forces. VASP gives the energies, forces and stresses, and our own optimiser moves the atoms and the cell, with the stress corrected for the finite cutoff."}, "values": {"volume_Å3_per_atom": 12.25, "density_g_per_cm3": 3.02, "band_gap_eV": 4.81, "least_direct_gap_eV": 5.12, "magnetic_order": "none"}, "structure": {"cell": {"a": 6.652, "c": 9.587}, "sites": [["K", "4f", "1/3", "2/3", 0.0574], ["Si", "2b", 0, 0, 0], ["Si", "6h", 0.3652, 0.1324, 0.25], ["O", "6h", 0.4917, 0.4191, 0.25], ["O", "12i", 0.0231, 0.7907, 0.6057]], "relaxed_in": "AM05", "starting_structure": "a measured one from the Crystallography Open Database", "before_relaxation": {"space_group": "P6_3/m", "cell": {"a": 6.612, "c": 9.51}, "sites": [["K", "4f", "1/3", "2/3", 0.0578], ["Si", "2b", 0, 0, 0], ["Si", "6h", 0.3653, 0.1319, 0.25], ["O", "6h", 0.4915, 0.4181, 0.25], ["O", "12i", 0.023, 0.7909, 0.6061]]}}, "measured": ["Measured at an unlisted temperature: a = 6.612 Å and c = 9.510 Å (Swanson and Prewitt, American Mineralogist 68, 581, 1983; COD 9000877). That crystal was made under high pressure. The relaxed volume is 2.0% larger. In the measured cell, the relaxed fractional coordinates put every atom within 0.01 Å of its measured place."], "notes_on_the_results": {"notes": ["Relaxed K₂Si₄O₉: space group P6_3/m, 30 atoms in the primitive cell, 12.25 Å³ per atom, 3.02 g/cm³", "Neighbours: K has 12 O at 2.81 to 3.32 Å. Si1 has 6 O at 1.79 Å [SiO₆ octahedron]. Si2 has 4 O (2 at 1.61, 1 at 1.66 and 1 at 1.67 Å) [SiO₄ tetrahedron, angles 104 to 119°]. O1 has 2 Si at 1.66 and 1.67 Å (134° apart) and 4 K (2 at 2.99 and 2 at 3.32 Å). O2 has 2 Si at 1.61 and 1.79 Å (141° apart) and 2 K at 2.81 and 3.02 Å. The shortest Si–Si distance is 3.06 Å, K–Si 3.44 Å and K–K 3.69 Å.", "Elemental O couldn't be calculated in AM05, so there is no formation energy.", "Magnetism: no moments survive from a start with parallel spins.", "Band gap (AM05): 4.81 eV, indirect, from M to Γ. The least direct gap is 5.12 eV, at Γ."]}, "run_times": {"this_calculation": ["The learned potential PET-MAD, first guess at the structure, which DFT may not use (30 atoms): 11 s on 4 vCPUs (AMD EPYC).", "VASP, AM05 single point, 2 runs (30 atoms): 48 s (18 k-points, spin-polarised, light settings) and 86 s (100 k-points) on 32 vCPUs (AMD EPYC).", "The learned potential PET-OMat, finite-difference Hessian to precondition DFT's relaxation (30 atoms): 12 s on 4 vCPUs (Intel Xeon).", "VASP, AM05 relaxation (30 atoms, 18 k-points, 4 steps): 2.2 min on 32 vCPUs (AMD EPYC).", "VASP, AM05 single point with band energies (30 atoms, 48 k-points, bands at 98 k-points): 4.4 min on 32 vCPUs (AMD EPYC).", "Together these used 4.7 vCPU-hours."]}}